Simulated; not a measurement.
{"formula": "CoPtO2", "space_group": "R-3m", "property": "thermal expansion", "method": {"name": "the quasi-harmonic approximation to first order (Grüneisen's relation), by finite displacements in r²SCAN+U", "program": "The DFT code for the forces and stresses, with our own scripts for the phonons and their sums", "known_error": "In our test of r²SCAN on 24 metals, mostly elements, the mean coefficient near 300 K was typically 10% from the measured one, and nine in ten were within 27%, while along an axis r²SCAN and PBEsol differed by up to 7 × 10⁻⁶/K in seven metals, and by 17 in a layered one."}, "notes": ["The phonons are frozen waves at 2 special wavevectors, in supercells of up to 16 atoms, with the crystal pulled and pushed by up to 0.8%.", "The modes and the stiffness are kept as at 0 K, so above 300 K a real crystal's coefficient usually rises further than these do.", "The full quasi-harmonic approximation, which lets the crystal soften as it swells, is no surer than the first order. Here it takes each frequency as a straight line in the strain, which raised its value by 1 to 8% in our test on seven cubic crystals.", "In our test, a finer set of wavevectors typically moved the Grüneisen parameter of a group of modes by under 0.1, but by up to 0.4, and its mean frequency by up to 6%.", "In a metal the axes are much less sure than their mean.", "Left out are defects, melting and other changes of phase, and any anharmonicity beyond the modes' shift with strain.", "The electrons are smeared by 0.25 eV, which weakens any anomaly that comes from the Fermi surface.", "A mean coefficient is over the directions, and at one temperature unless a range is named. The bulk moduli are Reuss's bound. Those at 0 and 300 K are the static lattice's at those temperatures' volumes, so they have only the softening that comes from swelling. The modes are grouped by frequency, and their Grüneisen parameters are weighted by heat capacity. Those, the thermal pressures and any compliances are at the volume of 0 K with zero-point motion, and the mean coefficient is the thermal pressure over three times the modulus there.", "The values leave out spin–orbit coupling."], "caution": "The crystal's structure or ground state is in some doubt; see the notes after the results.", "structure": {"cell": {"a": 2.825, "c": 17.808}, "sites": [["Co", "3a", 0, 0, 0], ["Pt", "3b", 0, 0, 0.5], ["O", "6c", 0, 0, 0.3879]], "relaxed_in": "r²SCAN+U (U = 2.3 eV on Co)", "starting_structure": "a calculated one from the Materials Project"}, "values": {"mean_linear_expansion_at_300_K_1e-6_per_K": 5.4, "expansion_by_axis_at_300_K_1e-6_per_K": {"a": 6.6, "b": 6.6, "c": 3.1}, "thermal_pressure_by_axis_at_300_K_MPa_per_K": {"a": 4.0, "b": 4.0, "c": 4.0}, "compliances_at_0_K_per_TPa": {"S11 + S12": 2.08, "S13": -0.43, "S33": 1.62}, "mean_linear_expansion_by_temperature_1e-6_per_K": {"100 K": 2.4, "200 K": 4.2, "300 K": 5.4, "400 K": 6.2, "500 K": 6.6, "700 K": 7.1, "1000 K": 7.4, "1300 K": 7.5}, "mean_linear_expansion_from_300_to_1000_K_1e-6_per_K": 6.8, "fully_quasi_harmonic_expansion_at_300_K_1e-6_per_K": 5.6, "mean_gruneisen_parameter_at_300_K": 1.43, "mean_frequency_by_half_of_the_modes_cm-1": {"lower": 219, "upper": 632}, "gruneisen_parameter_by_half_of_the_modes": {"lower": 1.5, "upper": 1.4}, "part_of_mean_expansion_by_half_of_the_modes_1e-6_per_K": {"lower": 3.6, "upper": 1.8}, "thermal_pressure_at_300_K_MPa_per_K": 4.0, "zero_point_swelling_percent_of_volume": 0.65, "volume_at_300_K_Å3_per_atom": 10.36, "density_at_300_K_g_per_cm3": 11.47, "static_bulk_modulus_GPa": 254, "bulk_modulus_at_0_K_GPa": 247, "bulk_modulus_at_300_K_GPa": 244, "heat_capacity_at_constant_pressure_at_300_K_J_per_K_mol_atoms": 17.6, "specific_heat_at_300_K_J_per_g_K": 0.246, "electrons_part_of_heat_capacity_J_per_K_mol_atoms": 0.1}, "ground_state": {"method": "r²SCAN+U", "program": "dft", "energy_above_hull_meV_per_atom": 0, "magnetic_order": "none"}, "notes_on_the_results": {"notes": ["The wavevectors were chosen by the learned potentials PET-OMAD and PET-MAD, which give 5.5 and 5.7 × 10⁻⁶/K for the mean coefficient, on structures that the potentials relaxed and DFT didn't. In our tests such a set typically missed a denser one's mean coefficient by 1%, and one time in ten by 4%, and an axis by three times as much.", "No mode at these wavevectors has a negative Grüneisen parameter.", "In DFT the crystal passes our test of stability at the wavevectors that give these numbers, near the volume that zero-point motion gives it. It is stable throughout the zone in the learned potentials PET-OMAD, PET-MAD and PET-OMat, on structures that the potentials relaxed and DFT didn't.", "A separate calculation of its harmonic spectrum, by frozen waves, found no imaginary mode at its own wavevectors.", "The remaining notes are on the crystal's structure and ground state.", "The crystal comes out as a metal with its U, which suits insulators: a U favours moments, and an order of charges or orbitals that would open a gap can be missed."]}, "run_times": {"this_property": ["The learned potential PET-OMAD, relaxation, and quasi-harmonic phonons in supercells (4-atom unit cell): 86 s on 4 vCPUs (AMD EPYC).", "The learned potential PET-MAD, relaxation, and quasi-harmonic phonons in supercells (4-atom unit cell): 96 s on 4 vCPUs (AMD EPYC).", "The learned potential PET-OMat, relaxation, and quasi-harmonic phonons in supercells (4-atom unit cell): 96 s on 4 vCPUs (AMD EPYC).", "r²SCAN+U single point, 12 runs (4 atoms, 3,200 k-points): 9 to 27 s each on 4 vCPUs (AMD EPYC), summing to 2.4 min.", "r²SCAN+U single point, 32 runs (16 atoms): from 23 s (160 k-points) to 75 s (180 k-points) on 16 vCPUs, summing to 19 min.", "Together these used 5.5 vCPU-hours."]}}